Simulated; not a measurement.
{"series": "Loss of SiH3 from M(SiH3)(NMe2)3 as a radical, in the gas", "what_changes": "the central atom, M", "about": "These values are gathered from the members' own records, and the series may have further members that aren't given here. A pair of members is compared in the methods that have both. The methods disagree on it if two put it in opposite orders, each by more than any stated margin, and it's otherwise too close to tell if one is within that margin. Signs are counted likewise. A percentage is null where the mean size is within the margin. Agreement between methods doesn't show that they're right.", "quantities": [{"quantity": "the reaction's enthalpy at 298 K, in kJ/mol", "methods_and_checks": [{"for": ["Ti(SiH3)(NMe2)3", "Zr(SiH3)(NMe2)3", "Hf(SiH3)(NMe2)3"], "about": "Single points, in Gaussian bases, on PBE0-D3(BJ) structures, with shared vibrational and spin–orbit terms. CCSD(T) is in a triple-zeta basis, with MP2's correction to quadruple zeta. A member may never have been made. The check that follows covers only the members that are marked as within it. On 30 measured transition metals' bond enthalpies (nearly all to F, Cl or methyl, and none of them to Zr or Hf), ωB97M-V is off by a mean of 18 kJ/mol (4.8%), and passes the marks that were set beforehand."}, {"for": ["Si(SiH3)(NMe2)3"], "about": "Single points, in Gaussian bases, on PBE0-D3(BJ) structures, with shared vibrational and spin–orbit terms. CCSD(T) is in a triple-zeta basis, with MP2's correction to quadruple zeta. A member may never have been made. The check that follows covers only the members that are marked as within it. On 36 measured main-group bond enthalpies (nearly all to H, halogens or alkyls, and none of them to Ga or In), ωB97M-V is off by a mean of 10 kJ/mol (3.1%), and passes the marks that were set beforehand."}], "members": [{"member": "Ti(SiH3)(NMe2)3", "ωB97M-V": 235.1, "PBE0-D3(BJ)": 237.3, "r²SCAN-D4": 242.1, "ωB97M(2)": 255.3, "CCSD(T)": 257.5}, {"member": "Zr(SiH3)(NMe2)3", "ωB97M-V": 285.4, "PBE0-D3(BJ)": 274.2, "r²SCAN-D4": 262.8, "ωB97M(2)": 283.0, "CCSD(T)": 281.7}, {"member": "Hf(SiH3)(NMe2)3", "ωB97M-V": 307.1, "PBE0-D3(BJ)": 293.8, "r²SCAN-D4": 281.4, "ωB97M(2)": 304.6, "CCSD(T)": 301.2}, {"member": "Si(SiH3)(NMe2)3", "note": "It's within the check.", "ωB97M-V": 331.3, "PBE0-D3(BJ)": 313.5, "r²SCAN-D4": 295.9, "ωB97M(2)": 325.8, "CCSD(T)": 322.8}], "agreement": {"margin": 4.0, "all methods": {"on_each_member's_sign": {"agree": 4, "disagree": 0}, "on_each_pair's_order": {"agree": 6, "disagree": 0}}, "PBE0-D3(BJ) against ωB97M-V": {"on_each_member's_sign": {"agree": 4, "disagree": 0}, "on_each_pair's_order": {"agree": 6, "disagree": 0}, "mean_difference": -10.0, "mean_absolute_difference_as_percent_of_the_mean_size": 3.8, "mean_absolute_difference_in_changes_between_members_as_percent_of_their_mean_size": 20.0}, "r²SCAN-D4 against ωB97M-V": {"on_each_member's_sign": {"agree": 4, "disagree": 0}, "on_each_pair's_order": {"agree": 6, "disagree": 0}, "mean_difference": -19.2, "mean_absolute_difference_as_percent_of_the_mean_size": 7.8, "mean_absolute_difference_in_changes_between_members_as_percent_of_their_mean_size": 42.0}, "ωB97M(2) against ωB97M-V": {"on_each_member's_sign": {"agree": 4, "disagree": 0}, "on_each_pair's_order": {"agree": 6, "disagree": 0}, "mean_difference": 2.45, "mean_absolute_difference_as_percent_of_the_mean_size": 2.6, "mean_absolute_difference_in_changes_between_members_as_percent_of_their_mean_size": 24.9}, "CCSD(T) against ωB97M-V": {"on_each_member's_sign": {"agree": 4, "disagree": 0}, "on_each_pair's_order": {"agree": 6, "disagree": 0}, "mean_difference": 1.07, "mean_absolute_difference_as_percent_of_the_mean_size": 3.5, "mean_absolute_difference_in_changes_between_members_as_percent_of_their_mean_size": 30.6}}}, {"quantity": "the length of the bond that breaks, in Å", "methods_and_checks": ["Relaxed in PBE0-D3(BJ), in the DFT code. On 33 measured gas-phase bond lengths, PBE0-D3(BJ) is off by a mean of 0.009 Å (0.5%), and passes the marks that were set beforehand."], "members": [{"member": "Ti(SiH3)(NMe2)3", "PBE0-D3(BJ)": 2.607}, {"member": "Zr(SiH3)(NMe2)3", "PBE0-D3(BJ)": 2.776}, {"member": "Hf(SiH3)(NMe2)3", "PBE0-D3(BJ)": 2.749}, {"member": "Si(SiH3)(NMe2)3", "PBE0-D3(BJ)": 2.357}]}]}